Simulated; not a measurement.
{"material": "amorphous Ti₀.₈Ta₀.₂O₂.₁ on GaN", "family": "amorphous insulators on GaN and silicon carbide", "design": {"channel": "GaN", "host": "Ti", "guest": "Ta", "share": 0.2, "nitrogen": 0}, "what": "one periodic stack of amorphous Ti₀.₈Ta₀.₂O₂.₁ and GaN(0001), with two interfaces", "formula": "Ga120Ta6Ti24H18N120O72", "method": "Quenched from the melt with the learned potential PET-MAD, and partly relaxed in r²SCAN with the channel's inner planes held. The barriers use this stack's line-up, HSE06 edges for the channel, and dielectric-dependent PBE0 edges for the vibrating glass. The channel is two mirrored halves, whose backs are capped with hydrogen and face each other across a gap.", "check_against_measurements": {"summary": "Barriers for holes were compared with 18 photoemission values from three groups, mostly of simple oxides on GaN. A change of insulator within one group's values was 0.63 eV off, against 1.03 eV for predicting no change, but among the metal oxides alone it was hardly better than predicting no change. Barriers for electrons failed the same check (1.6 eV off, no better than no change), and oxynitrides, the interface's own dipole and the other properties are unchecked.", "properties": {"barrier for holes": {"bar": "missed, with an error in a change of 0.63 eV, where 0.5 was allowed and predicting no change gives 1.03", "least_change_taken_as_resolved": "0.65 eV"}}, "failed": {"barrier for electrons": "an error in a change of 1.63 eV, against a bar of 0.50 and 1.60 for predicting no change"}}, "known_limit": "Against 12 measured cases on GaN and SiC, ten of this method's conduction edges were within about 0.8 eV, as often high as low. MgO's was about 3 eV too low, and that of an oxide of Al and Ti 1.5 eV too high. So a change in the barrier for electrons between insulators was no better than predicting none.", "caveats": ["By our own rule, a cell is partly crystallised if its cations' strongest Bragg peak is over half a perfect crystal's. Glassy ones have 0.15 to 0.4 of it, and some lie between.", "The hybrid's gaps of these glasses can miss those of real films by about 2 eV either way. Silica's is 9.9 eV against a measured 8.9 (Afanas'ev and Stesmans, 2000), and MgO's barriers on GaN are 2.3 eV for holes and 0.1 for electrons, against a measured 1.2 and 2.8 (Supardan and colleagues, 2019)."], "against_photoemission": "This very pair wasn't compared. In the check's TiO₂ on GaN, the insulator's conduction edge over the channel's valence edge is 0.53 eV above one group's measured value, and the barrier for holes is 0.34 eV above one group's measured value. This design may miss by another amount.", "quench_ps": 14.1, "partly_crystallised": false, "strongest_bragg_peak_of_the_cations": 0.32, "barriers_ev": {"electrons": 0.998, "holes": 0.711}, "r2scan_gap_at_one_k_point_ev": 2.214, "largest_force_left_ev_angstrom": 0.11, "structure_from_learned_potential": {"lattice_angstrom": [[9.567, 5.524, 0.0], [-9.567, 5.524, 0.0], [0.0, 0.0, 43.761]], "sites_fractional": [["Ga", 0.0012, 0.5029, 0.6425], ["Ga", 0.1665, 0.8338, 0.6412], ["Ga", 0.0009, 0.004, 0.6416], ["Ga", 0.1659, 0.3346, 0.6413], ["Ga", 0.3277, 0.6631, 0.6422], ["Ga", 0.3283, 0.1689, 0.6401], ["Ga", 0.4903, 0.4961, 0.6373], ["Ga", 0.6638, 0.8334, 0.6332], ["Ga", 0.4963, 0.0047, 0.6411], ["Ga", 0.6612, 0.3359, 0.6412], ["Ga", 0.8299, 0.6675, 0.6429], ["Ga", 0.8308, 0.1688, 0.6416], ["N", 0.1663, 0.6676, 0.6259], ["N", 0.33, 0.0016, 0.6262], ["N", 0.1621, 0.1689, 0.6249], ["N", 0.3277, 0.5012, 0.6249], ["N", 0.4957, 0.8342, 0.6277], ["N", 0.4961, 0.3328, 0.6248], ["N", 0.6635, 0.6657, 0.6257], ["N", 0.8309, 0.0011, 0.6264], ["N", 0.6643, 0.17, 0.627], ["N", 0.8325, 0.5021, 0.6279], ["N", 0.9965, 0.8329, 0.6281], ["N", 0.998, 0.3345, 0.6275], ["Ga", 0.1663, 0.6665, 0.582], ["Ga", 0.3324, 0.0002, 0.5818], ["Ga", 0.1665, 0.1675, 0.5814], ["Ga", 0.3316, 0.4999, 0.5811], ["Ga", 0.4971, 0.833, 0.5814], ["Ga", 0.4994, 0.3322, 0.581], ["Ga", 0.667, 0.6652, 0.5807], ["Ga", 0.8354, 0.0023, 0.5812], ["Ga", 0.6666, 0.1675, 0.5822], ["Ga", 0.8338, 0.5003, 0.5827], ["Ga", 0.9997, 0.8332, 0.5826], ["Ga", 0.0005, 0.3342, 0.5825], ["N", 0.0, 0.5, 0.5672], ["N", 0.1667, 0.8333, 0.5672], ["N", 0.0, 0.0, 0.5672], ["N", 0.1667, 0.3333, 0.5672], ["N", 0.3333, 0.6667, 0.5672], ["N", 0.3333, 0.1667, 0.5672], ["N", 0.5, 0.5, 0.5672], ["N", 0.6667, 0.8333, 0.5672], ["N", 0.5, 0.0, 0.5672], ["N", 0.6667, 0.3333, 0.5672], ["N", 0.8333, 0.6667, 0.5672], ["N", 0.8333, 0.1667, 0.5672], ["Ga", 0.0, 0.5, 0.5225], ["Ga", 0.1667, 0.8333, 0.5225], ["Ga", 0.0, 0.0, 0.5225], ["Ga", 0.1667, 0.3333, 0.5225], ["Ga", 0.3333, 0.6667, 0.5225], ["Ga", 0.3333, 0.1667, 0.5225], ["Ga", 0.5, 0.5, 0.5225], ["Ga", 0.6667, 0.8333, 0.5225], ["Ga", 0.5, 0.0, 0.5225], ["Ga", 0.6667, 0.3333, 0.5225], ["Ga", 0.8333, 0.6667, 0.5225], ["Ga", 0.8333, 0.1667, 0.5225], ["N", 0.1667, 0.6667, 0.5078], ["N", 0.3333, 1.0, 0.5078], ["N", 0.1667, 0.1667, 0.5078], ["N", 0.3333, 0.5, 0.5078], ["N", 0.5, 0.8333, 0.5078], ["N", 0.5, 0.3333, 0.5078], ["N", 0.6667, 0.6667, 0.5078], ["N", 0.8333, 1.0, 0.5078], ["N", 0.6667, 0.1667, 0.5078], ["N", 0.8333, 0.5, 0.5078], ["N", 0.0, 0.8333, 0.5078], ["N", 1.0, 0.3333, 0.5078], ["Ga", 0.1667, 0.6667, 0.4631], ["Ga", 0.3333, 1.0, 0.4631], ["Ga", 0.1667, 0.1667, 0.4631], ["Ga", 0.3333, 0.5, 0.4631], ["Ga", 0.5, 0.8333, 0.4631], ["Ga", 0.5, 0.3333, 0.4631], ["Ga", 0.6667, 0.6667, 0.4631], ["Ga", 0.8333, 1.0, 0.4631], ["Ga", 0.6667, 0.1667, 0.4631], ["Ga", 0.8333, 0.5, 0.4631], ["Ga", 0.0, 0.8333, 0.4631], ["Ga", 1.0, 0.3333, 0.4631], ["N", 0.0, 0.5, 0.4485], ["N", 0.1667, 0.8333, 0.4485], ["N", 0.0, 0.0, 0.4485], ["N", 0.1667, 0.3333, 0.4485], ["N", 0.3333, 0.6667, 0.4485], ["N", 0.3333, 0.1667, 0.4485], ["N", 0.5, 0.5, 0.4485], ["N", 0.6667, 0.8333, 0.4485], ["N", 0.5, 0.0, 0.4485], ["N", 0.6667, 0.3333, 0.4485], ["N", 0.8333, 0.6667, 0.4485], ["N", 0.8333, 0.1667, 0.4485], ["Ga", 0.0, 0.5, 0.4038], ["Ga", 0.1667, 0.8333, 0.4038], ["Ga", 0.0, 0.0, 0.4038], ["Ga", 0.1667, 0.3333, 0.4038], ["Ga", 0.3333, 0.6667, 0.4038], ["Ga", 0.3333, 0.1667, 0.4038], ["Ga", 0.5, 0.5, 0.4038], ["Ga", 0.6667, 0.8333, 0.4038], ["Ga", 0.5, 0.0, 0.4038], ["Ga", 0.6667, 0.3333, 0.4038], ["Ga", 0.8333, 0.6667, 0.4038], ["Ga", 0.8333, 0.1667, 0.4038], ["N", 0.1667, 0.6667, 0.3891], ["N", 0.3333, 1.0, 0.3891], ["N", 0.1667, 0.1667, 0.3891], ["N", 0.3333, 0.5, 0.3891], ["N", 0.5, 0.8333, 0.3891], ["N", 0.5, 0.3333, 0.3891], ["N", 0.6667, 0.6667, 0.3891], ["N", 0.8333, 1.0, 0.3891], ["N", 0.6667, 0.1667, 0.3891], ["N", 0.8333, 0.5, 0.3891], ["N", 0.0, 0.8333, 0.3891], ["N", 1.0, 0.3333, 0.3891], ["H", 0.3333, 1.0, 0.3658], ["H", 0.1667, 0.1667, 0.3658], ["H", 0.3333, 0.5, 0.3658], ["H", 0.5, 0.8333, 0.3658], ["H", 0.6667, 0.6667, 0.3658], ["H", 0.6667, 0.1667, 0.3658], ["H", 0.8333, 0.5, 0.3658], ["H", 0.0, 0.8333, 0.3658], ["H", 1.0, 0.3333, 0.3658], ["Ga", 0.9974, 0.4981, 0.0013], ["Ga", 0.1621, 0.8305, 0.0016], ["Ga", 0.9979, 0.9976, 0.9989], ["Ga", 0.1632, 0.3287, 0.9999], ["Ga", 0.3302, 0.666, 0.0008], ["Ga", 0.338, 0.1679, 0.9982], ["Ga", 0.4974, 0.5044, 0.9992], ["Ga", 0.6646, 0.8333, 0.9997], ["Ga", 0.5008, 0.0003, 0.0001], ["Ga", 0.6692, 0.3351, 0.9981], ["Ga", 0.8301, 0.6688, 0.0012], ["Ga", 0.8329, 0.1666, 0.9999], ["N", 0.1641, 0.664, 0.0157], ["N", 0.3324, 0.9984, 0.014], ["N", 0.1685, 0.1624, 0.0137], ["N", 0.3278, 0.4972, 0.0144], ["N", 0.4982, 0.833, 0.0145], ["N", 0.5027, 0.3388, 0.0131], ["N", 0.6622, 0.6676, 0.0154], ["N", 0.832, 0.9991, 0.0144], ["N", 0.6668, 0.1683, 0.0148], ["N", 0.8314, 0.5017, 0.0143], ["N", 0.9975, 0.8341, 0.0153], ["N", 0.9985, 0.3318, 0.0151], ["Ga", 0.1665, 0.6661, 0.0598], ["Ga", 0.3335, 0.0002, 0.0589], ["Ga", 0.1671, 0.1656, 0.0586], ["Ga", 0.3325, 0.4994, 0.0591], ["Ga", 0.5002, 0.8335, 0.0592], ["Ga", 0.5008, 0.3344, 0.0583], ["Ga", 0.6657, 0.6668, 0.0594], ["Ga", 0.8333, 0.9999, 0.0589], ["Ga", 0.6671, 0.1673, 0.0591], ["Ga", 0.8326, 0.4999, 0.0591], ["Ga", 0.9996, 0.8339, 0.0595], ["Ga", 1.0, 0.3329, 0.0594], ["N", 0.0, 0.5, 0.074], ["N", 0.1667, 0.8333, 0.074], ["N", 0.0, 0.0, 0.074], ["N", 0.1667, 0.3333, 0.074], ["N", 0.3333, 0.6667, 0.074], ["N", 0.3333, 0.1667, 0.074], ["N", 0.5, 0.5, 0.074], ["N", 0.6667, 0.8333, 0.074], ["N", 0.5, 0.0, 0.074], ["N", 0.6667, 0.3333, 0.074], ["N", 0.8333, 0.6667, 0.074], ["N", 0.8333, 0.1667, 0.074], ["Ga", 0.0, 0.5, 0.1187], ["Ga", 0.1667, 0.8333, 0.1187], ["Ga", 0.0, 0.0, 0.1187], ["Ga", 0.1667, 0.3333, 0.1187], ["Ga", 0.3333, 0.6667, 0.1187], ["Ga", 0.3333, 0.1667, 0.1187], ["Ga", 0.5, 0.5, 0.1187], ["Ga", 0.6667, 0.8333, 0.1187], ["Ga", 0.5, 0.0, 0.1187], ["Ga", 0.6667, 0.3333, 0.1187], ["Ga", 0.8333, 0.6667, 0.1187], ["Ga", 0.8333, 0.1667, 0.1187], ["N", 0.1667, 0.6667, 0.1333], ["N", 0.3333, 1.0, 0.1333], ["N", 0.1667, 0.1667, 0.1333], ["N", 0.3333, 0.5, 0.1333], ["N", 0.5, 0.8333, 0.1333], ["N", 0.5, 0.3333, 0.1333], ["N", 0.6667, 0.6667, 0.1333], ["N", 0.8333, 1.0, 0.1333], ["N", 0.6667, 0.1667, 0.1333], ["N", 0.8333, 0.5, 0.1333], ["N", 0.0, 0.8333, 0.1333], ["N", 1.0, 0.3333, 0.1333], ["Ga", 0.1667, 0.6667, 0.178], ["Ga", 0.3333, 1.0, 0.178], ["Ga", 0.1667, 0.1667, 0.178], ["Ga", 0.3333, 0.5, 0.178], ["Ga", 0.5, 0.8333, 0.178], ["Ga", 0.5, 0.3333, 0.178], ["Ga", 0.6667, 0.6667, 0.178], ["Ga", 0.8333, 1.0, 0.178], ["Ga", 0.6667, 0.1667, 0.178], ["Ga", 0.8333, 0.5, 0.178], ["Ga", 0.0, 0.8333, 0.178], ["Ga", 1.0, 0.3333, 0.178], ["N", 0.0, 0.5, 0.1927], ["N", 0.1667, 0.8333, 0.1927], ["N", 0.0, 0.0, 0.1927], ["N", 0.1667, 0.3333, 0.1927], ["N", 0.3333, 0.6667, 0.1927], ["N", 0.3333, 0.1667, 0.1927], ["N", 0.5, 0.5, 0.1927], ["N", 0.6667, 0.8333, 0.1927], ["N", 0.5, 0.0, 0.1927], ["N", 0.6667, 0.3333, 0.1927], ["N", 0.8333, 0.6667, 0.1927], ["N", 0.8333, 0.1667, 0.1927], ["Ga", 0.0, 0.5, 0.2374], ["Ga", 0.1667, 0.8333, 0.2374], ["Ga", 0.0, 0.0, 0.2374], ["Ga", 0.1667, 0.3333, 0.2374], ["Ga", 0.3333, 0.6667, 0.2374], ["Ga", 0.3333, 0.1667, 0.2374], ["Ga", 0.5, 0.5, 0.2374], ["Ga", 0.6667, 0.8333, 0.2374], ["Ga", 0.5, 0.0, 0.2374], ["Ga", 0.6667, 0.3333, 0.2374], ["Ga", 0.8333, 0.6667, 0.2374], ["Ga", 0.8333, 0.1667, 0.2374], ["N", 0.1667, 0.6667, 0.252], ["N", 0.3333, 1.0, 0.252], ["N", 0.1667, 0.1667, 0.252], ["N", 0.3333, 0.5, 0.252], ["N", 0.5, 0.8333, 0.252], ["N", 0.5, 0.3333, 0.252], ["N", 0.6667, 0.6667, 0.252], ["N", 0.8333, 1.0, 0.252], ["N", 0.6667, 0.1667, 0.252], ["N", 0.8333, 0.5, 0.252], ["N", 0.0, 0.8333, 0.252], ["N", 1.0, 0.3333, 0.252], ["H", 0.3333, 1.0, 0.2753], ["H", 0.1667, 0.1667, 0.2753], ["H", 0.3333, 0.5, 0.2753], ["H", 0.5, 0.8333, 0.2753], ["H", 0.6667, 0.6667, 0.2753], ["H", 0.6667, 0.1667, 0.2753], ["H", 0.8333, 0.5, 0.2753], ["H", 0.0, 0.8333, 0.2753], ["H", 1.0, 0.3333, 0.2753], ["O", 0.5332, 0.0232, 0.9579], ["O", 0.6522, 0.8396, 0.9564], ["O", 0.5775, 0.5443, 0.8205], ["O", 0.0062, 0.1859, 0.7322], ["Ti", 0.1622, 0.1586, 0.7042], ["O", 0.6396, 0.1827, 0.7913], ["O", 0.3253, 0.6832, 0.958], ["Ti", 0.8324, 0.1608, 0.7226], ["O", 0.33, 0.0627, 0.7905], ["O", 0.7058, 0.9558, 0.8066], ["Ti", 0.1448, 0.2155, 0.8631], ["O", 0.8213, 0.1648, 0.6828], ["O", 0.4551, 0.43, 0.8686], ["O", 0.1929, 0.3509, 0.6838], ["O", 0.1082, 0.6229, 0.7899], ["O", 0.571, 0.2813, 0.8422], ["O", 0.4407, 0.0799, 0.8983], ["Ti", 0.3276, 0.1778, 0.7591], ["O", 0.5294, 0.8829, 0.906], ["O", 0.126, 0.1584, 0.9016], ["O", 0.3043, 0.1806, 0.6804], ["Ti", 0.1854, 0.0126, 0.8145], ["O", 0.1813, 0.815, 0.6823], ["O", 0.6503, 0.0123, 0.7336], ["O", 0.8032, 0.4482, 0.9005], ["O", 0.7001, 0.1744, 0.9131], ["O", 0.7972, 0.1979, 0.8433], ["O", 0.0084, 0.6355, 0.8478], ["O", 0.9947, 0.4911, 0.9588], ["O", 0.0592, 0.8272, 0.7996], ["Ti", 0.0149, 0.1664, 0.9327], ["O", 0.2048, 0.0577, 0.7327], ["O", 0.2358, 0.9217, 0.8436], ["O", 0.2231, 0.444, 0.7891], ["O", 0.2681, 0.6926, 0.8558], ["Ta", 0.4817, 0.004, 0.7243], ["O", 0.4811, 0.5486, 0.9588], ["O", 0.6917, 0.3229, 0.9558], ["O", 0.9495, 0.2185, 0.7883], ["Ti", 0.3256, 0.4943, 0.7085], ["Ti", 0.1967, 0.5399, 0.8805], ["O", 0.1379, 0.2843, 0.9592], ["Ti", 0.9457, 0.6624, 0.7761], ["O", 0.3954, 0.1754, 0.9582], ["O", 0.3516, 0.7853, 0.8019], ["O", 0.4901, 0.0147, 0.6827], ["O", 0.6427, 0.6962, 0.9077], ["O", 0.5454, 0.7332, 0.8487], ["Ta", 0.8689, 0.3591, 0.9272], ["O", 0.1596, 0.1477, 0.785], ["O", 0.7608, 0.623, 0.8616], ["O", 0.0113, 0.0353, 0.6822], ["Ti", 0.2681, 0.6163, 0.7777], ["O", 0.8425, 0.1672, 0.9575], ["O", 0.5105, 0.9689, 0.8438], ["O", 0.9353, 0.7755, 0.9047], ["O", 0.1554, 0.3837, 0.8583], ["Ti", 0.7037, 0.3282, 0.7636], ["O", 0.029, 0.5303, 0.6839], ["Ti", 0.4621, 0.349, 0.8317], ["O", 0.318, 0.641, 0.6844], ["O", 0.4912, 0.678, 0.7838], ["Ti", 0.4024, 0.9148, 0.8837], ["O", 0.8265, 0.9906, 0.9126], ["O", 0.2758, 0.1953, 0.8393], ["O", 0.1268, 0.7889, 0.961], ["Ti", 0.5922, 0.6107, 0.8661], ["Ta", 0.8278, 0.8187, 0.9304], ["O", 0.4898, 0.1677, 0.7407], ["Ti", 0.5244, 0.1629, 0.9364], ["O", 0.4626, 0.3564, 0.7844], ["Ta", 0.1534, 0.675, 0.7098], ["Ti", 0.8652, 0.1086, 0.8203], ["Ti", 0.684, 0.0122, 0.929], ["Ti", 0.4815, 0.6715, 0.9337], ["O", 0.257, 0.8054, 0.9085], ["O", 0.0604, 0.5526, 0.9047], ["O", 0.6323, 0.3662, 0.6816], ["Ti", 0.1692, 0.6831, 0.9389], ["O", 0.0186, 0.6739, 0.7376], ["O", 0.2253, 0.5581, 0.7357], ["O", 0.2733, 0.3181, 0.7368], ["O", 0.9688, 0.9831, 0.9562], ["O", 0.4755, 0.5022, 0.6794], ["Ta", 0.5807, 0.5659, 0.7762], ["Ti", 0.5281, 0.8239, 0.8174], ["O", 0.6559, 0.4548, 0.7428], ["O", 0.9969, 0.0816, 0.8409], ["Ti", 0.9003, 0.6183, 0.8806], ["O", 0.782, 0.6571, 0.6845], ["O", 0.806, 0.6932, 0.9607], ["Ti", 0.1713, 0.7434, 0.8269], ["O", 0.3436, 0.5758, 0.9043], ["O", 0.776, 0.6816, 0.7739], ["O", 0.8094, 0.3036, 0.7363], ["Ta", 0.629, 0.5082, 0.7032], ["O", 0.509, 0.5625, 0.7324], ["Ti", 0.1172, 0.2715, 0.7689], ["O", 0.828, 0.4766, 0.7856], ["O", 0.3288, 0.8314, 0.7338], ["O", 0.9793, 0.2916, 0.9098], ["Ti", 0.6229, 0.1549, 0.8318]]}, "structure_after_r2scan": {"lattice_angstrom": [[9.567, 5.524, 0.0], [-9.567, 5.524, 0.0], [0.0, 0.0, 43.761]], "sites_fractional": [["Ga", 0.0044, 0.5023, 0.6431], ["Ga", 0.1699, 0.8324, 0.6421], ["Ga", 0.0049, 0.003, 0.6422], ["Ga", 0.169, 0.3336, 0.6424], ["Ga", 0.3304, 0.6616, 0.6432], ["Ga", 0.3325, 0.1687, 0.6402], ["Ga", 0.4939, 0.4959, 0.6387], ["Ga", 0.6668, 0.8334, 0.6341], ["Ga", 0.4997, 0.0036, 0.641], ["Ga", 0.6645, 0.335, 0.6413], ["Ga", 0.8333, 0.6666, 0.6432], ["Ga", 0.8346, 0.1684, 0.6418], ["N", 0.1692, 0.6667, 0.6263], ["N", 0.3329, 0.0006, 0.6265], ["N", 0.1657, 0.1687, 0.6253], ["N", 0.3313, 0.5001, 0.6257], ["N", 0.4979, 0.8327, 0.6277], ["N", 0.5, 0.3336, 0.625], ["N", 0.6663, 0.6655, 0.6263], ["N", 0.8349, 0.0004, 0.6267], ["N", 0.6682, 0.1695, 0.6271], ["N", 0.836, 0.5016, 0.628], ["N", 0.0002, 0.8319, 0.6283], ["N", 0.0019, 0.3345, 0.6277], ["Ga", 0.1667, 0.6664, 0.5823], ["Ga", 0.3325, 1.0, 0.5821], ["Ga", 0.1668, 0.1677, 0.5817], ["Ga", 0.332, 0.4997, 0.5817], ["Ga", 0.4972, 0.8327, 0.5817], ["Ga", 0.4998, 0.3326, 0.5813], ["Ga", 0.6671, 0.665, 0.5811], ["Ga", 0.8358, 0.0021, 0.5814], ["Ga", 0.6672, 0.1677, 0.5822], ["Ga", 0.8344, 0.5003, 0.5828], ["Ga", 0.0003, 0.8331, 0.5829], ["Ga", 0.0013, 0.3344, 0.5828], ["N", 0.0, 0.5, 0.5672], ["N", 0.1667, 0.8333, 0.5672], ["N", 0.0, 0.0, 0.5672], ["N", 0.1667, 0.3333, 0.5672], ["N", 0.3333, 0.6667, 0.5672], ["N", 0.3333, 0.1667, 0.5672], ["N", 0.5, 0.5, 0.5672], ["N", 0.6667, 0.8333, 0.5672], ["N", 0.5, 0.0, 0.5672], ["N", 0.6667, 0.3333, 0.5672], ["N", 0.8333, 0.6667, 0.5672], ["N", 0.8333, 0.1667, 0.5672], ["Ga", 0.0, 0.5, 0.5225], ["Ga", 0.1667, 0.8333, 0.5225], ["Ga", 0.0, 0.0, 0.5225], ["Ga", 0.1667, 0.3333, 0.5225], ["Ga", 0.3333, 0.6667, 0.5225], ["Ga", 0.3333, 0.1667, 0.5225], ["Ga", 0.5, 0.5, 0.5225], ["Ga", 0.6667, 0.8333, 0.5225], ["Ga", 0.5, 0.0, 0.5225], ["Ga", 0.6667, 0.3333, 0.5225], ["Ga", 0.8333, 0.6667, 0.5225], ["Ga", 0.8333, 0.1667, 0.5225], ["N", 0.1667, 0.6667, 0.5078], ["N", 0.3333, 1.0, 0.5078], ["N", 0.1667, 0.1667, 0.5078], ["N", 0.3333, 0.5, 0.5078], ["N", 0.5, 0.8333, 0.5078], ["N", 0.5, 0.3333, 0.5078], ["N", 0.6667, 0.6667, 0.5078], ["N", 0.8333, 1.0, 0.5078], ["N", 0.6667, 0.1667, 0.5078], ["N", 0.8333, 0.5, 0.5078], ["N", 0.0, 0.8333, 0.5078], ["N", 1.0, 0.3333, 0.5078], ["Ga", 0.1667, 0.6667, 0.4631], ["Ga", 0.3333, 1.0, 0.4631], ["Ga", 0.1667, 0.1667, 0.4631], ["Ga", 0.3333, 0.5, 0.4631], ["Ga", 0.5, 0.8333, 0.4631], ["Ga", 0.5, 0.3333, 0.4631], ["Ga", 0.6667, 0.6667, 0.4631], ["Ga", 0.8333, 1.0, 0.4631], ["Ga", 0.6667, 0.1667, 0.4631], ["Ga", 0.8333, 0.5, 0.4631], ["Ga", 0.0, 0.8333, 0.4631], ["Ga", 1.0, 0.3333, 0.4631], ["N", 0.0, 0.5, 0.4485], ["N", 0.1667, 0.8333, 0.4485], ["N", 0.0, 0.0, 0.4485], ["N", 0.1667, 0.3333, 0.4485], ["N", 0.3333, 0.6667, 0.4485], ["N", 0.3333, 0.1667, 0.4485], ["N", 0.5, 0.5, 0.4485], ["N", 0.6667, 0.8333, 0.4485], ["N", 0.5, 0.0, 0.4485], ["N", 0.6667, 0.3333, 0.4485], ["N", 0.8333, 0.6667, 0.4485], ["N", 0.8333, 0.1667, 0.4485], ["Ga", 0.0, 0.5, 0.4038], ["Ga", 0.1667, 0.8333, 0.4038], ["Ga", 0.0, 0.0, 0.4038], ["Ga", 0.1667, 0.3333, 0.4038], ["Ga", 0.3333, 0.6667, 0.4038], ["Ga", 0.3333, 0.1667, 0.4038], ["Ga", 0.5, 0.5, 0.4038], ["Ga", 0.6667, 0.8333, 0.4038], ["Ga", 0.5, 0.0, 0.4038], ["Ga", 0.6667, 0.3333, 0.4038], ["Ga", 0.8333, 0.6667, 0.4038], ["Ga", 0.8333, 0.1667, 0.4038], ["N", 0.1667, 0.6667, 0.3891], ["N", 0.3333, 1.0, 0.3891], ["N", 0.1667, 0.1667, 0.3891], ["N", 0.3333, 0.5, 0.3891], ["N", 0.5, 0.8333, 0.3891], ["N", 0.5, 0.3333, 0.3891], ["N", 0.6667, 0.6667, 0.3891], ["N", 0.8333, 1.0, 0.3891], ["N", 0.6667, 0.1667, 0.3891], ["N", 0.8333, 0.5, 0.3891], ["N", 0.0, 0.8333, 0.3891], ["N", 1.0, 0.3333, 0.3891], ["H", 0.3333, 1.0, 0.3658], ["H", 0.1667, 0.1667, 0.3658], ["H", 0.3333, 0.5, 0.3658], ["H", 0.5, 0.8333, 0.3658], ["H", 0.6667, 0.6667, 0.3658], ["H", 0.6667, 0.1667, 0.3658], ["H", 0.8333, 0.5, 0.3658], ["H", 0.0, 0.8333, 0.3658], ["H", 1.0, 0.3333, 0.3658], ["Ga", 0.9992, 0.4979, 0.0016], ["Ga", 0.1635, 0.8295, 0.0007], ["Ga", 0.9986, 0.997, 0.9992], ["Ga", 0.1643, 0.328, 0.0001], ["Ga", 0.3316, 0.6667, 0.0007], ["Ga", 0.3396, 0.1675, 0.9984], ["Ga", 0.4984, 0.5035, 0.9999], ["Ga", 0.6652, 0.8332, 0.9992], ["Ga", 0.503, 0.0009, 0.9998], ["Ga", 0.6712, 0.3351, 0.9986], ["Ga", 0.8306, 0.6684, 0.0012], ["Ga", 0.8352, 0.1675, 0.9992], ["N", 0.1657, 0.6643, 0.0156], ["N", 0.3338, 0.9976, 0.0137], ["N", 0.1698, 0.1617, 0.0138], ["N", 0.3288, 0.4976, 0.0144], ["N", 0.4996, 0.8333, 0.0144], ["N", 0.5043, 0.3383, 0.0133], ["N", 0.6632, 0.6681, 0.0154], ["N", 0.8325, 0.9993, 0.0141], ["N", 0.6689, 0.1682, 0.0146], ["N", 0.8332, 0.5022, 0.0144], ["N", 0.9995, 0.8334, 0.015], ["N", 1.0, 0.3313, 0.0152], ["Ga", 0.1667, 0.6664, 0.0597], ["Ga", 0.3336, 0.9999, 0.0587], ["Ga", 0.1672, 0.1655, 0.0587], ["Ga", 0.3324, 0.4995, 0.0591], ["Ga", 0.5004, 0.8337, 0.0591], ["Ga", 0.501, 0.3343, 0.0585], ["Ga", 0.6659, 0.6671, 0.0594], ["Ga", 0.8331, 1.0, 0.0588], ["Ga", 0.6674, 0.1671, 0.059], ["Ga", 0.8328, 0.5001, 0.0592], ["Ga", 0.0, 0.8338, 0.0593], ["Ga", 0.9999, 0.3326, 0.0594], ["N", 0.0, 0.5, 0.074], ["N", 0.1667, 0.8333, 0.074], ["N", 0.0, 0.0, 0.074], ["N", 0.1667, 0.3333, 0.074], ["N", 0.3333, 0.6667, 0.074], ["N", 0.3333, 0.1667, 0.074], ["N", 0.5, 0.5, 0.074], ["N", 0.6667, 0.8333, 0.074], ["N", 0.5, 0.0, 0.074], ["N", 0.6667, 0.3333, 0.074], ["N", 0.8333, 0.6667, 0.074], ["N", 0.8333, 0.1667, 0.074], ["Ga", 0.0, 0.5, 0.1187], ["Ga", 0.1667, 0.8333, 0.1187], ["Ga", 0.0, 0.0, 0.1187], ["Ga", 0.1667, 0.3333, 0.1187], ["Ga", 0.3333, 0.6667, 0.1187], ["Ga", 0.3333, 0.1667, 0.1187], ["Ga", 0.5, 0.5, 0.1187], ["Ga", 0.6667, 0.8333, 0.1187], ["Ga", 0.5, 0.0, 0.1187], ["Ga", 0.6667, 0.3333, 0.1187], ["Ga", 0.8333, 0.6667, 0.1187], ["Ga", 0.8333, 0.1667, 0.1187], ["N", 0.1667, 0.6667, 0.1333], ["N", 0.3333, 1.0, 0.1333], ["N", 0.1667, 0.1667, 0.1333], ["N", 0.3333, 0.5, 0.1333], ["N", 0.5, 0.8333, 0.1333], ["N", 0.5, 0.3333, 0.1333], ["N", 0.6667, 0.6667, 0.1333], ["N", 0.8333, 1.0, 0.1333], ["N", 0.6667, 0.1667, 0.1333], ["N", 0.8333, 0.5, 0.1333], ["N", 0.0, 0.8333, 0.1333], ["N", 1.0, 0.3333, 0.1333], ["Ga", 0.1667, 0.6667, 0.178], ["Ga", 0.3333, 1.0, 0.178], ["Ga", 0.1667, 0.1667, 0.178], ["Ga", 0.3333, 0.5, 0.178], ["Ga", 0.5, 0.8333, 0.178], ["Ga", 0.5, 0.3333, 0.178], ["Ga", 0.6667, 0.6667, 0.178], ["Ga", 0.8333, 1.0, 0.178], ["Ga", 0.6667, 0.1667, 0.178], ["Ga", 0.8333, 0.5, 0.178], ["Ga", 0.0, 0.8333, 0.178], ["Ga", 1.0, 0.3333, 0.178], ["N", 0.0, 0.5, 0.1927], ["N", 0.1667, 0.8333, 0.1927], ["N", 0.0, 0.0, 0.1927], ["N", 0.1667, 0.3333, 0.1927], ["N", 0.3333, 0.6667, 0.1927], ["N", 0.3333, 0.1667, 0.1927], ["N", 0.5, 0.5, 0.1927], ["N", 0.6667, 0.8333, 0.1927], ["N", 0.5, 0.0, 0.1927], ["N", 0.6667, 0.3333, 0.1927], ["N", 0.8333, 0.6667, 0.1927], ["N", 0.8333, 0.1667, 0.1927], ["Ga", 0.0, 0.5, 0.2374], ["Ga", 0.1667, 0.8333, 0.2374], ["Ga", 0.0, 0.0, 0.2374], ["Ga", 0.1667, 0.3333, 0.2374], ["Ga", 0.3333, 0.6667, 0.2374], ["Ga", 0.3333, 0.1667, 0.2374], ["Ga", 0.5, 0.5, 0.2374], ["Ga", 0.6667, 0.8333, 0.2374], ["Ga", 0.5, 0.0, 0.2374], ["Ga", 0.6667, 0.3333, 0.2374], ["Ga", 0.8333, 0.6667, 0.2374], ["Ga", 0.8333, 0.1667, 0.2374], ["N", 0.1667, 0.6667, 0.252], ["N", 0.3333, 1.0, 0.252], ["N", 0.1667, 0.1667, 0.252], ["N", 0.3333, 0.5, 0.252], ["N", 0.5, 0.8333, 0.252], ["N", 0.5, 0.3333, 0.252], ["N", 0.6667, 0.6667, 0.252], ["N", 0.8333, 1.0, 0.252], ["N", 0.6667, 0.1667, 0.252], ["N", 0.8333, 0.5, 0.252], ["N", 0.0, 0.8333, 0.252], ["N", 1.0, 0.3333, 0.252], ["H", 0.3333, 1.0, 0.2753], ["H", 0.1667, 0.1667, 0.2753], ["H", 0.3333, 0.5, 0.2753], ["H", 0.5, 0.8333, 0.2753], ["H", 0.6667, 0.6667, 0.2753], ["H", 0.6667, 0.1667, 0.2753], ["H", 0.8333, 0.5, 0.2753], ["H", 0.0, 0.8333, 0.2753], ["H", 1.0, 0.3333, 0.2753], ["O", 0.5382, 0.0252, 0.9576], ["O", 0.6498, 0.8358, 0.956], ["O", 0.576, 0.5249, 0.8223], ["O", 0.0188, 0.1661, 0.734], ["Ti", 0.1777, 0.1527, 0.7047], ["O", 0.6653, 0.1681, 0.7914], ["O", 0.3309, 0.6846, 0.9578], ["Ti", 0.8493, 0.1476, 0.7227], ["O", 0.3464, 0.0363, 0.7911], ["O", 0.7228, 0.927, 0.8103], ["Ti", 0.161, 0.1775, 0.8653], ["O", 0.8389, 0.1586, 0.6829], ["O", 0.4719, 0.4091, 0.8714], ["O", 0.1989, 0.3425, 0.6846], ["O", 0.1135, 0.6012, 0.792], ["O", 0.6033, 0.2751, 0.8426], ["O", 0.4449, 0.0862, 0.8984], ["Ti", 0.3513, 0.1603, 0.7625], ["O", 0.5326, 0.8871, 0.9044], ["O", 0.1258, 0.1379, 0.9048], ["O", 0.3215, 0.1816, 0.6808], ["Ti", 0.2032, 0.9881, 0.8165], ["O", 0.1909, 0.8109, 0.683], ["O", 0.6685, 0.9973, 0.7326], ["O", 0.7978, 0.4473, 0.9023], ["O", 0.7077, 0.1773, 0.9127], ["O", 0.8201, 0.1709, 0.8453], ["O", 0.9996, 0.629, 0.8485], ["O", 0.9979, 0.4885, 0.9595], ["O", 0.0743, 0.8139, 0.8007], ["Ti", 0.0157, 0.1612, 0.9337], ["O", 0.2294, 0.0601, 0.7334], ["O", 0.2545, 0.8951, 0.846], ["O", 0.2308, 0.4226, 0.7905], ["O", 0.2212, 0.6068, 0.8548], ["Ta", 0.5027, 0.9976, 0.7239], ["O", 0.4811, 0.542, 0.9591], ["O", 0.6972, 0.3235, 0.9565], ["O", 0.9648, 0.1849, 0.7914], ["Ti", 0.334, 0.4783, 0.7111], ["Ti", 0.1679, 0.4767, 0.8847], ["O", 0.14, 0.2803, 0.9596], ["Ti", 0.9644, 0.6458, 0.7774], ["O", 0.4016, 0.1761, 0.9587], ["O", 0.3556, 0.7595, 0.806], ["O", 0.5065, 0.0128, 0.6824], ["O", 0.6388, 0.6883, 0.9083], ["O", 0.5283, 0.7091, 0.8511], ["Ta", 0.8752, 0.3624, 0.9275], ["O", 0.1878, 0.1369, 0.7873], ["O", 0.765, 0.6267, 0.8627], ["O", 0.0275, 0.0274, 0.6829], ["Ti", 0.2807, 0.596, 0.7801], ["O", 0.8505, 0.1724, 0.9567], ["O", 0.5264, 0.9639, 0.8437], ["O", 0.9377, 0.7762, 0.9056], ["O", 0.1599, 0.3353, 0.8597], ["Ti", 0.7198, 0.3138, 0.7637], ["O", 0.0366, 0.5263, 0.6845], ["Ti", 0.4817, 0.331, 0.8345], ["O", 0.322, 0.6366, 0.6852], ["O", 0.4993, 0.6607, 0.7856], ["Ti", 0.4054, 0.9264, 0.8817], ["O", 0.8278, 0.9891, 0.9126], ["O", 0.3024, 0.1681, 0.8422], ["O", 0.137, 0.7882, 0.9598], ["Ti", 0.5916, 0.5949, 0.8671], ["Ta", 0.8247, 0.8159, 0.9304], ["O", 0.515, 0.1599, 0.7421], ["Ti", 0.5318, 0.1683, 0.9367], ["O", 0.4822, 0.3375, 0.7854], ["Ta", 0.1716, 0.6697, 0.7092], ["Ti", 0.8837, 0.0743, 0.8237], ["Ti", 0.6795, 0.0073, 0.9277], ["Ti", 0.4764, 0.6598, 0.9338], ["O", 0.2636, 0.7993, 0.9053], ["O", 0.0526, 0.5472, 0.9054], ["O", 0.6412, 0.3598, 0.6821], ["Ti", 0.1771, 0.6834, 0.9367], ["O", 0.0386, 0.6634, 0.7395], ["O", 0.2435, 0.5555, 0.7376], ["O", 0.2837, 0.3192, 0.7367], ["O", 0.966, 0.9809, 0.9569], ["O", 0.4849, 0.4983, 0.681], ["Ta", 0.5945, 0.5492, 0.7776], ["Ti", 0.5359, 0.8045, 0.8187], ["O", 0.6744, 0.4471, 0.7431], ["O", 0.0188, 0.0411, 0.842], ["Ti", 0.9019, 0.6162, 0.8824], ["O", 0.7904, 0.6529, 0.685], ["O", 0.8072, 0.6926, 0.9608], ["Ti", 0.1699, 0.7054, 0.8299], ["O", 0.3268, 0.5516, 0.9069], ["O", 0.7862, 0.6644, 0.7775], ["O", 0.8323, 0.2915, 0.7375], ["Ta", 0.6413, 0.5024, 0.7042], ["O", 0.5235, 0.552, 0.7344], ["Ti", 0.1284, 0.2483, 0.771], ["O", 0.8403, 0.4592, 0.7864], ["O", 0.347, 0.8303, 0.7333], ["O", 0.9987, 0.304, 0.909], ["Ti", 0.6522, 0.1449, 0.832]]}, "definitions": "The barrier for holes is the channel's valence edge less the insulator's, and that for electrons is the insulator's conduction edge less the channel's. By our own rule, the glass's valence edge passes over one filled level for every 20 anions, which in oxides usually puts it 0.2 to 0.7 eV under the highest, and with nitrogen can put it further. Its conduction edge passes over up to as many empty levels that are spread over fewer than ten atoms.", "run_times": ["r²SCAN and HSE06 on the channel's crystal (4 atoms): 11 s on 16 vCPUs (Intel Xeon).", "melt, quench and vibrations of the glass with PET-MAD, 6 runs (93 atoms): 1,829 to 2,070 s each on 4 vCPUs (AMD EPYC).", "r²SCAN relaxation of the glass in the DFT code, 6 runs (93 atoms): 192 to 493 s each on 16 vCPUs (AMD EPYC, Intel Xeon).", "levels of the glass in the DFT code, once with HSE06 and twice with dielectric-dependent PBE0, 6 runs (93 atoms): 245 to 669 s each on 16 vCPUs (AMD EPYC, Intel Xeon).", "melt and quench of the insulator on the channel with PET-MAD, 10 runs (270 atoms): 839 to 1,873 s each on 16 vCPUs (AMD EPYC, Intel Xeon).", "r²SCAN relaxation of the stack in the DFT code, 10 runs (360 atoms): 321 to 959 s each on 16 vCPUs (AMD EPYC, Intel Xeon)."]}